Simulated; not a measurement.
{"formula": "Sc5Pt2Te2", "space_group": "Cmce", "property": "electric field gradients and quadrupole couplings", "method": {"name": "r²SCAN", "program": "dft", "known_error": "These runs use the DFT code's usual PAW data, as the ground state did."}, "notes": ["The gradients are for atoms at rest. Vzz is the tensor's principal value of largest size. A coupling is the size of eQVzz/h, for the isotope's tabulated quadrupole moment Q (Stone, IAEA, INDC(NDS)-0833, 2021). A site's number counts its element's sites in the structure's order.", "Spin–orbit coupling is left out, which can move the gradients at and beside Pt and Te. In our tests it moved some heavy elements' by next to nothing, and Bi's in Bi₂Se₃ by over half.", "We haven't compared a gradient at Pt with measurement, so the known error doesn't cover it.", "The gradients are those of the magnetic state, whose order, uneven filling of the orbitals or slight distortion can give a site a gradient or an asymmetry that the structure's symmetry forbids. Where it makes a site's atoms differ, the largest is given. An NQR line leaves out the hyperfine field of that order, which would split it."], "caution": "Some of these results are doubtful; see the notes after them.", "values": {"sites": {"Sc1": {"Vzz_1e21_V_per_m2": 5.55, "asymmetry": 0.16, "isotope": "45Sc", "quadrupole_coupling_size_MHz": 29.5, "highest_NQR_line_MHz": 6.31}, "Sc2": {"Vzz_1e21_V_per_m2": 1.37, "asymmetry": 0.27, "isotope": "45Sc", "quadrupole_coupling_size_MHz": 7.27, "highest_NQR_line_MHz": 1.55}, "Pt": {"Vzz_1e21_V_per_m2": -8.61, "asymmetry": 0.77, "Vzz_axis": "towards a neighbouring Pt"}, "Te": {"Vzz_1e21_V_per_m2": -4.02, "asymmetry": 0.77}}}, "structure": {"cell": {"a": 14.539, "b": 7.457, "c": 7.465}, "sites": [["Sc", "4a", 0, 0, 0], ["Sc", "16g", 0.116, 0.1606, 0.3396], ["Pt", "8f", 0, 0.1365, 0.6352], ["Te", "8d", 0.2077, 0, 0]], "relaxed_in": "r²SCAN", "starting_structure": "a guess, made by putting other elements into another crystal's structure, and relaxing or resizing it with learned potentials"}, "ground_state": {"method": "r²SCAN", "program": "dft", "energy_above_hull_meV_per_atom": 0, "magnetic_order": "antiferromagnetic", "kind_of_order_is_decided_in_this_method": false}, "notes_on_the_results": {"notes": ["By Löwdin's projections in the DFT code, Pt's d orbitals hold 8.96 electrons, and dxy + dx²−y² − (dxz + dyz)/2 − dz² is +0.04, with z along the axis of Vzz. These counts move charge from anions to cations, so they compare only between sites with like neighbours, and to about 0.03 electron. A positive imbalance makes Vzz more positive, but uneven p orbitals, which aren't counted, often outweigh it.", "The gradient at Pt is what is left of large parts that cancel.", "At Sc1, Sc2 and Te, a coarser mesh of k-points may change the gradient by up to a quarter, or by 0.04 × 10²¹ V/m² where it is small.", "The remaining notes are on the crystal's structure and ground state.", "The magnetic order is undecided, since the lowest states are too close to rank with confidence. DFT often gives a metal weak moments that the real one lacks, so this one's may not be real."]}, "run_times": {"this_property": ["r²SCAN single point with electric field gradients (36 atoms, 144 k-points, spin-polarised): 3.6 min on 16 vCPUs (Intel Xeon).", "r²SCAN single point with electric field gradients on a coarser k-mesh as a check (36 atoms, 64 k-points, spin-polarised): 2.1 min on 16 vCPUs (Intel Xeon).", "r²SCAN single point (36 atoms, 150 k-points, spin-polarised): 2.7 min on 16 vCPUs (AMD EPYC).", "Together these used 2.2 vCPU-hours."]}}